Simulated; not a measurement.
{"formula": "BaPd3Cu2", "space_group": "P6/mmm", "property": "orbital make-up of the electronic states", "method": {"name": "r²SCAN, with Löwdin's projections of the states", "program": "our DFT code", "known_error": "In our tests on 61 crystals, our DFT code and VASP agreed within 0.05 eV on a centre and 1 point on a share nine times in ten, but another choice of orbitals often changes a share by 10 to 60% of itself, and typically moves a centre by 0.1 eV, or by 0.3 for an early metal's d and 0.7 for a metal's p."}, "notes": ["Our DFT code projects the states on free atoms' orbitals, made orthogonal by Löwdin's method, and our own script averages over energy, so counts and shares are approximate.", "A shell's centre is the mean energy of the middle 80% of its filled states, over all its element's atoms, and its marks are the means around their 10% and 90% points. Its count includes its share of the bonds, so a formally empty shell has one too.", "Energies are from the Fermi level, and states are counted down to −12 eV, or −17 for Ba 5p. A shell may have gaps between its marks, so its centre is a mean and needn't be a level. Weight in a distant band can pull a mark far out, and the centre too.", "Densities of states are of both spins, and are converged to about 5%, except beside narrow peaks and in dips. Those at the Fermi level are averaged over about 0.1 eV, so beside a steep edge they take in its tail.", "The rest of the states lies in shells that aren't named, such as most elements' outer s, or in no orbital, as between the atoms. Most metals' empty p shells aren't projected on, so their neighbours' counts and shares take in part of that weight.", "The empty d shell of Ba is projected on for the shares, and not for the counts.", "The d shell of Ba is wide enough to take in part of the neighbours' states, so its weight at the Fermi level can be too high.", "These states are calculated without spin–orbit coupling, which would split Ba 5p."], "structure": {"cell": {"a": 5.571, "c": 4.048}, "sites": [["Ba", "1a", 0, 0, 0], ["Pd", "3g", 0.5, 0, 0.5], ["Cu", "2c", "1/3", "2/3", 0]], "relaxed_in": "r²SCAN", "starting_structure": "a calculated one from the Alexandria database"}, "values": {"filled_shells": {"Ba 5p": {"electrons_per_atom": 6.0, "centre_eV": -13.03, "lower_mark_eV": -13.2, "upper_mark_eV": -11.9}, "Pd 4d": {"electrons_per_atom": 9.5, "centre_eV": -2.42, "lower_mark_eV": -4.0, "upper_mark_eV": -0.9}, "Cu 3d": {"electrons_per_atom": 9.8, "centre_eV": -2.16, "lower_mark_eV": -3.5, "upper_mark_eV": -1.0}}, "states_at_the_fermi_level_per_eV_per_atom": 0.31, "mean_states_per_eV_per_atom_in_ranges_from_the_fermi_level": {"−1.5 to 0 eV": 1.58, "−0.3 to 0 eV": 0.59, "0 to 0.3 eV": 0.24, "0 to 1.5 eV": 0.26}, "shares_at_the_fermi_level_percent": {"Pd 4d": 52, "Cu 3d": 9, "Ba 5d": 6, "the rest": 33}, "states_at_the_fermi_level_per_eV_per_atom_of_its_element": {"Ba 5d": 0.11, "Pd 4d": 0.32, "Cu 3d": 0.081}}, "ground_state": {"method": "r²SCAN", "program": "our DFT code", "energy_above_hull_meV_per_atom": 0, "magnetic_order": "none"}, "notes_on_the_results": {"notes": ["Within 1.5 eV of the Fermi level the density of states, per eV and atom and averaged over about 0.1 eV, is highest (4.11) at −1.45 eV. It stays above half of that from −1.88 to −1.12 eV, which reaches beyond those 1.5 eV. Within 1.5 eV of the Fermi level it is lowest (0.19) at +0.35 eV."]}, "run_times": {"this_property": ["Our DFT code, r²SCAN single point with density of states, 2 runs (6 atoms, 576 k-points, 3,136-point k-mesh for the density of states): 34 to 35 s each on 4 vCPUs (AMD EPYC).", "Of these, the runs added for the analysis of the shells (methods run: r²SCAN) used 2.3 vCPU-minutes.", "Of these, the runs added for the analysis of the Fermi level (methods run: r²SCAN) used 2.3 vCPU-minutes.", "A calculation may also rest on runs that weren't added for it."]}}